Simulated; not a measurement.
{"formula": "Ta4Nb5Rh2", "space_group": "C2/m", "property": "optical response and colour of a metal", "method": {"name": "r²SCAN", "program": "dft", "known_error": "In our tests on 21 metals, its reflectance near 633 nm missed the measured one by 4 percentage points in the median, but by 19 to 28 in copper, TiN and AuAl₂, and in an earlier test by 38 in VN."}, "notes": ["The spectrum is that of independent particles, without local fields or spin–orbit coupling. The free electrons' damping isn't calculated, but taken as 0.1 eV. The transitions between bands are smeared by 0.1 eV, and their lifetimes, which would smooth peaks and dips, are left out.", "A reflectance is a flat surface's at normal incidence, and the colour is that of its mirror reflection in daylight. They and ε are means over polarisations. The film is free-standing and has that mean ε, and the sunlight is AM1.5G. The sphere is far smaller than the wavelength, and a value for a range is a mean over photon energy.", "The lowest plasmon is taken as the first energy at which ε₁ rises through zero with an ε₂ under 2, or under 5 if that zero is sharp. The strongest peak of energy loss can lie far higher. Over 8 eV ε₁ often grazes zero, so the plasmon can be many eV wide, and another zero could have counted. Its energy hasn't been tested against measurement."], "structure": {"cell": {"a": 16.416, "b": 3.304, "c": 7.214, "beta": 104.95}, "sites": [["Ta", "4i", 0.182, 0, 0.9052], ["Ta", "4i", 0.4554, 0, 0.2799], ["Nb", "2a", 0, 0, 0], ["Nb", "4i", 0.2731, 0, 0.367], ["Nb", "4i", 0.3669, 0, 0.8214], ["Rh", "4i", 0.0888, 0, 0.4557]], "relaxed_in": "r²SCAN", "starting_structure": "a calculated one from the Alexandria database"}, "values": {"unscreened_plasma_energy_of_free_electrons_eV": 4.26, "least_unscreened_plasma_energy_over_polarisations_eV": 3.54, "polarisation_of_plasmon_and_onset": "in the direction in which the crystal conducts best", "lowest_plasmon_eV": 21.35, "interband_onset_eV": null, "reflectance_percent": {"450 nm": 57, "550 nm": 65, "633 nm": 67, "650 nm": 67}, "permittivity_at_633_nm": {"ε1": -11, "ε2": 31}, "interband_ε2": {"0.5 eV": 125, "0.75 eV": 90, "1 eV": 65, "1.25 eV": 51, "1.5 eV": 40, "2 eV": 29, "3 eV": 16, "5 eV": 15}, "plasmonic_quality_−ε1/ε2_at_633_nm": 0.36, "colour_CIELAB": {"L*": 84, "a*": -1, "b*": 7, "C*": 7}, "sunlight_absorbed_by_an_opaque_piece_percent": 32, "daylight_through_a_10_nm_film_percent": 16, "width_of_hyperbolic_range_eV": 0.0, "absorption_of_a_small_sphere_in_water_um2_per_um3": {"400 to 700 nm": 13, "700 to 1350 nm": 3.0}, "mean_interband_ε2_from_800_to_2500_nm": 70}, "ground_state": {"method": "r²SCAN", "program": "dft", "energy_above_hull_meV_per_atom": 32, "magnetic_order": "none"}, "notes_on_the_results": {"notes": ["The free electrons' plasma energy is 4.26 eV (4.6 along b, 4.5 at 20° from c and 3.5 at 35° from a). The plasmon is given for light polarised in the direction in which the crystal conducts best. With the transitions between bands, the lowest plasmon lies at 21.35 eV, where that polarisation's ε₁ rises through zero and ε₂, with the free electrons' part, is 0.66.", "For light polarised in the direction in which the crystal conducts best, the ε₂ of the transitions between bands is already over 1 at 0.3 eV, the lowest energy that is looked at, so no onset is given. A clear window, in which it stays under 1 just above the plasmon, is looked for only where the plasmon lies under 5 eV.", "At 633 nm, depending on the polarisation, the reflectance runs from 65 to 70%, a contrast of 5 points.", "The absorption of a small sphere of it in water has no strong, clear peak between 0.5 and 5 eV, but rises to 36 μm² per μm³ by 5 eV. The sphere's plasmon needs ε₁ near −3.5 and a small ε₂.", "From 3.24 eV to 3.81 eV, ε₁ is negative for one polarisation and positive for another. But to count as hyperbolic it has to be larger in size than ε₂ in both, and no such range is 0.05 eV wide. Within that stretch it comes nearest at 3.64 eV, where ε is −2.0 + 15i along b and 1.1 + 16i at 40° from c."]}, "run_times": {"this_property": ["r²SCAN single point with independent-particle optics (11 atoms, 405 k-points, 190 bands, k·p interpolation between the k-points): 65 s on 16 vCPUs (AMD EPYC)."]}}